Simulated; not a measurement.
{"formula": "LaScNi4", "space_group": "F-43m", "property": "Bader charges", "method": {"name": "r²SCAN, with Bader's analysis of the density", "program": "our DFT code", "known_error": "In our tests on over 100 crystals, our DFT code's and VASP's mean charges of an element differed by 0.01 e in the median, and by about 0.3 e at most, in perchlorates, where our DFT code's match a calculation with all the electrons."}, "notes": ["A Bader charge is not an oxidation state: in a salt it's usually smaller, and in an alloy it also counts how the atoms share the space.", "Our own script averages the atoms' charges, and gives any maximum of the density on a bond between two like atoms of a non-metal or metalloid to those atoms.", "Electrons between the atoms, as in an electride, count as an atom's unless the density has a maximum there."], "values": {"mean_charges_e": {"La": 1.08, "Sc": 1.48, "Ni": -0.64}, "mean_basin_volumes_Å3": {"La": 19.3, "Sc": 11.2, "Ni": 14.7}}, "structure": {"cell": {"a": 7.092}, "sites": [["La", "4a", 0, 0, 0], ["Sc", "4c", 0.25, 0.25, 0.25], ["Ni", "16e", 0.6235, 0.6235, 0.6235]], "relaxed_in": "r²SCAN", "starting_structure": "a calculated one from the Alexandria database"}, "ground_state": {"method": "r²SCAN", "program": "our DFT code", "energy_above_hull_meV_per_atom": 62, "magnetic_order": "none"}, "run_times": {"this_property": ["Our DFT code, r²SCAN single point with Bader charges (6 atoms, 1,024 k-points): 14 s on 4 vCPUs (AMD EPYC)."]}}